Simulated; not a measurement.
{"formula": "RhGa3", "space_group": "P4_2/mnm", "property": "relaxed structure and ground state", "method": {"name": "BLYP", "program": "dft", "in_general": "The crystal is relaxed with density functional theory in a plane-wave PAW code, using BLYP, a GGA functional, with spin. DFT starts from a learned potential's guess (PET-MAD or PET-OMat) where that lies near the starting structure, and from the starting structure too where the guess goes far. A few collinear magnetic orders are tried wherever a moment survives, and the relaxation keeps the starting symmetry unless such an order lowers it. All this is at 0 K, for perfectly ordered crystals, without zero-point energy, spin–orbit coupling, a Hubbard U or long-range dispersion forces."}, "values": {"volume_Å3_per_atom": 19.27, "density_g_per_cm3": 6.72, "formation_energy_eV_per_atom": -0.363, "band_gap_eV": 0.0, "magnetic_order": "none"}, "structure": {"cell": {"a": 6.667, "c": 6.936}, "sites": [["Rh", "4f", 0.167, 0.167, 0], ["Ga", "4c", 0, 0.5, 0], ["Ga", "8j", 0.3557, 0.3557, 0.2576]], "relaxed_in": "BLYP", "starting_structure": "a calculated one from the Materials Project", "before_relaxation": {"space_group": "P4_2/mnm", "cell": {"a": 6.484, "c": 6.594}, "sites": [["Rh", "4f", 0.1601, 0.1601, 0], ["Ga", "4c", 0, 0.5, 0], ["Ga", "8j", 0.3571, 0.3571, 0.2493]]}}, "notes_on_the_results": {"notes": ["Relaxed RhGa₃: space group P4_2/mnm, 16 atoms in the primitive cell, 19.27 Å³ per atom, 6.72 g/cm³", "Neighbours: Rh has 8 Ga (2 at 2.48, 2 at 2.52 and 4 at 2.68 Å). Ga1 has 2 Rh at 2.48 Å (180° apart) and 8 Ga (4 at 3.06 and 4 at 3.12 Å). Ga2 has 3 Rh (1 at 2.52 and 2 at 2.68 Å) and 5 Ga (1 at 2.72, 2 at 3.06 and 2 at 3.12 Å). The shortest Rh–Rh distance is 3.15 Å.", "Formation energy: −0.363 eV per atom, from fcc Rh (space group Fm-3m) and α-Ga (space group Cmce).", "Magnetism: no moments. No lower state came from starting with parallel or opposed spins.", "Band gap (BLYP): none, as the valence and conduction bands overlap, by at least 0.45 eV. The density of states at the Fermi level, averaged over about 0.1 eV, is 0.29 per eV per atom."]}, "run_times": {"this_calculation": ["BLYP single point, 8 runs (16 atoms): from 7 s (36 k-points, spin-polarised) to 34 s (108 k-points, spin-polarised, light settings) on 4 vCPUs (AMD EPYC), summing to 1.9 min.", "BLYP single point, 3 runs (32 atoms, spin-polarised, light settings): from 16 s to 34 s (both of those: 54 k-points) on 16 vCPUs, summing to 67 s.", "BLYP relaxation (16 atoms, 128 k-points, 6 steps): 17 s on 4 vCPUs (AMD EPYC).", "BLYP single point with band energies, 2 runs (16 atoms, 150 k-points): 23 s (bands at 250 k-points) and 38 s (bands at 98 k-points) on 16 vCPUs.", "BLYP single point with band energies, 2 runs (16 atoms, 150 k-points): 9 s (bands at 7 k-points) and 13 s (bands at 21 k-points) on 4 vCPUs (AMD EPYC).", "Together these used 44 vCPU-minutes."]}}